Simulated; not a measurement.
{"material": "amorphous Hf₆₀La₃₀Si₁₀ oxide", "nominal_atomic_percent": {"Hf": 21.05, "La": 10.53, "O": 64.91, "Si": 3.51}, "how_its_cells_were_made": "The learned potential PET-MAD-S 1.6 cooled 6 melts of about 99 atoms (starting temperature 4100 to 4500 K) at 91 to 99 K/ps, with its pressure corrected to DFT's, to 45% of their starting temperature, and then to 300 K in a few ps. VASP, in r²SCAN+rVV10 without spin, then relaxed each glass's atoms and volume at 0 K. Springs kept the hot anions from pairing. So fast a quench leaves more disorder than a real glass has, and the composition may really crystallise or unmix.", "cells": 6, "density": {"method": "The volume that VASP's r²SCAN+rVV10 gave after the learned potential's quench.", "known_error": "It was 4% from the measured density (root mean square) in 45 oxide glasses and dense films.", "g_per_cm3": 7.75}, "thermal_conductivity": {"method": "Calculated by the harmonic theory of Allen and Feldman, in r²SCAN+rVV10 without spin, by our plane-wave PAW DFT code. That relaxed each cell's atoms again at its volume, to 0.003 eV/Å, and found its force constants by perturbation theory, at 500 eV and Γ. They were interpolated to 4×4×4 wavevectors, with the long-ranged forces of the Born charges. A mode's diffusivity sums its couplings to the others by the heat flux, and we gave that sum's delta function a Gaussian's standard deviation of 1 to 1.1 meV, which is four spacings of the lower half of the modes. The modes have Bose–Einstein statistics, and the structure is frozen at every temperature. Anharmonicity, the long free paths of sound waves, any electrons' heat and a film's interfaces are left out.", "known_error": "It usually reads low, and it failed its check on films. For about 55 bulk oxide glasses at room temperature, it gave a median 0.8 of the measured value, and 0.65 to 1.1 for eight in ten. About a quarter of those were measured as diffusivities, which we multiplied by our own heat capacities. For 19 oxide and nitride films the median was 0.8 too, but that range was 0.5 to 1.6, and it predicted the changes between one laboratory's films no better than assuming none. In–Zn and In–Ga–Zn oxides read 0.45 to 0.75, and no oxide of Hf or Zr could be checked. Other temperatures are nearly unchecked, and the cold values can be much lower still, as Si₃N₄'s was at 100 K.", "numerical_tests": "In tests on three to fourteen oxide cells each, other k-points, a higher cutoff or HSE06 moved the value at 300 K by under 2%. Twice the atoms moved Al₂O₃'s by 2%, and SiO₂'s by −1 ± 8%. VASP's force constants, with our own sum, agreed within 3% in two cells.", "cautions": ["Some of these results are doubtful; see the notes after them."], "at_300_k_w_per_m_k": 0.748, "its_standard_error_over_the_cells": 0.005, "by_cell_at_300_k_w_per_m_k": {"1": 0.763, "2": 0.751, "3": 0.735, "4": 0.73, "5": 0.757, "6": 0.749}, "thermal_diffusivity_at_300_k_mm2_per_s": 0.322, "by_temperature_w_per_m_k": {"100 K": 0.395, "150 K": 0.529, "200 K": 0.628, "250 K": 0.698, "300 K": 0.748, "400 K": 0.809, "500 K": 0.843, "600 K": 0.863}, "notes_on_the_results": {"cautions": ["In cells 1 and 2, some interpolated modes away from Γ are imaginary, and are left out."]}}, "minimum_thermal_conductivity": {"method": "Cahill and Pohl's formula, for comparison, with the speeds of sound from Voigt's averages of VASP's r²SCAN+rVV10 elastic constants. For those a learned potential proposed how the ions follow a strain.", "known_error": "For about 75 oxides and nitrides, the value at 300 K was a median 1.0 times the measured one, and 0.7 to 1.6 for eight in ten. Such cells' Young's moduli average about a fifth under the measured ones, so the speeds are probably a tenth low.", "longitudinal_and_transverse_speeds_km_per_s": [4.61, 2.37], "at_300_k_w_per_m_k": 0.83, "at_high_temperature_w_per_m_k": 0.91}, "thermodynamics": {"method": "Our harmonic sums over the same r²SCAN+rVV10 modes of our DFT code, at constant volume.", "known_error": "They weren't checked against measurements. They leave out anharmonicity, expansion, the glass transition and the configurational entropy.", "heat_capacity_j_per_g_k": {"100 K": 0.135, "150 K": 0.195, "200 K": 0.241, "250 K": 0.275, "300 K": 0.3, "400 K": 0.332, "500 K": 0.351, "600 K": 0.362}, "vibrational_entropy_at_300_k_j_per_k_and_mole_of_atoms": 21.4, "zero_point_energy_mev_per_atom": 66.3}, "vibrations": {"method": "Our sums over the same harmonic r²SCAN+rVV10 modes and Allen–Feldman diffusivities of our DFT code, with the cells pooled. A participation ratio is 1 where all atoms share a mode's energy equally.", "known_error": "They weren't checked against measurements. In four cells of various glasses, VASP's wavenumbers agreed within about 5 cm⁻¹ (root mean square). So small a cell describes the lowest band poorly, and overstates a localised mode's participation ratio.", "columns": ["per cent of the modes", "their mean diffusivity in mm²/s", "per cent of the conductivity at 300 K", "their mean participation ratio at Γ", "per cent of the infrared intensity at Γ, by the Born charges of every cell"], "by_wavenumber_per_cm": {"0 to 100": [11.6, 0.524, 24.4, 0.23, 1.2], "100 to 200": [20.3, 0.343, 27.2, 0.31, 6.6], "200 to 300": [15.9, 0.242, 13.9, 0.36, 18.3], "300 to 400": [13.2, 0.282, 12.0, 0.32, 25.9], "400 to 500": [12.7, 0.293, 10.4, 0.3, 19.5], "500 to 600": [11.1, 0.284, 7.5, 0.3, 12.1], "600 to 700": [6.2, 0.282, 3.4, 0.23, 5.1], "700 to 800": [4.1, 0.144, 0.9, 0.13, 2.5], "800 to 900": [2.0, 0.033, 0.1, 0.04, 2.4], "900 to 1000": [2.0, 0.062, 0.1, 0.04, 4.2], "1000 to 1100": [0.7, 0.07, 0.0, 0.04, 2.1]}}, "dielectric_response": {"method": "Perturbation theory in r²SCAN+rVV10 by our DFT code, on a shifted 2×2×2 mesh, with the ions' part from the harmonic modes at Γ. One soft mode can dominate that part in a cell, so these are medians over every cell.", "known_error": "These weren't themselves checked against measurements. In 356 oxide cells both constants were a median 2% above those of a method in VASP, whose static constant erred by about 25% against measured oxides. That one was 1.6 to 1.8 times too high for five of nine films with much La or Zr, and only 0.4 to 0.6 of the four highest measured constants, those of Nb₂O₅, SrTa₂O₆, LaLuO₃ and a bismuth borate.", "electronic_dielectric_constant": 4.1, "static_dielectric_constant": 19.5, "mean_born_charges_e": {"Hf": 4.85, "La": 4.21, "O": -2.43, "Si": 3.36}}, "run_times": ["r²SCAN+rVV10 relaxation, perturbation theory with a field and Allen–Feldman sums in our DFT code, 6 runs (97 to 102 atoms): 734 to 886 s each on 16 vCPUs (AMD EPYC)."]}